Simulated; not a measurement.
{"formula": "InTe", "space_group": "R-3m", "property": "point defect", "of": {"defect": "Sb on Te's site"}, "method": {"name": "r²SCAN+rVV10 supercell at one k-point, searched from several starting structures in PBEsol, corrected for its size, and set against HSE06's band edges", "program": "VASP 6.6.1, with our DFT code for the band edges and the permittivity, and pydefect 0.10.1 for the correction", "known_error": "Twenty-four acceptors' levels were 0.26 eV from measured ones on average, and mostly too deep; formation energies were 0.5 eV off for Schottky and Frenkel pairs, nearly all in halides, and a like calculation of neutral oxygen vacancies was 0.8 eV off."}, "notes": ["Charges from +1 to −1 were calculated, in a supercell of 48 atoms whose images lie 12.7 Å apart. There, at one mean-value k-point, away from Γ, VASP relaxed eight defect structures with PBEsol, and then, with r²SCAN+rVV10, the best at each charge that the defect held. A relaxation stops, often at its first step in the second functional, once it is predicted to gain under 4 meV more in the first or 8 meV in the second, and that gain is counted. One that runs out of steps may have up to 50 meV left. The size correction (after Kumagai and Oba) uses a static permittivity of 8.7 to 11.7 by axis.", "Only the nearest neighbours are listed, so longer bonds may be left out.", "The remaining notes are on the crystal's structure and ground state.", "Without spin–orbit coupling, a narrow gap in r²SCAN+rVV10 of a compound of Sb, Te, Hg or Tl can be too wide as well as too narrow."], "structure": {"cell": {"a": 4.317, "c": 26.71}, "sites": [["In", "6c", 0, 0, 0.052], ["Te", "6c", 0, 0, 0.2298]], "relaxed_in": "r²SCAN+rVV10", "starting_structure": "a calculated one from the Alexandria database"}, "values": {"host_band_gap_eV": 0.96, "stable_charges": [0, -1], "transition_levels": [{"charges": "0/-1", "above_valence_band_eV": 0.03, "below_conduction_band_eV": 0.93, "kind": "shallow acceptor"}], "formation_energy_with_fermi_level_at_valence_band_top_eV": {"0": 0.8, "-1": 0.83}, "formation_energy_with_fermi_level_in_mid_gap_eV": 0.35, "growth_for_these_energies": {"favours_the_defect": "most", "chemical_potentials_from_elements_at_0_K_eV": {"Sb": -0.37, "Te": -0.84}, "in_equilibrium_with": ["solid InSb from the Materials Project"]}}, "ground_state": {"method": "r²SCAN+rVV10", "program": "our DFT code", "energy_above_hull_meV_per_atom": 0, "magnetic_order": "none"}, "notes_on_the_results": {"notes": ["Aligned by the mean electrostatic potential, HSE06's valence-band top lies 0.15 eV below r²SCAN+rVV10's, and its conduction-band bottom 0.21 eV above r²SCAN+rVV10's, whose gap is 0.59 eV with the supercell's settings. These values leave out spin–orbit coupling, which narrows the ground state's gap by 0.10 eV. Unless it is said below, a deep level stays put while those edges move, so its depth changes by that edge's shift.", "The level (0/−1) is shallow: no deeper state of its hole was found by a search that began in PBEsol, and a hydrogen-like model with a calculated band mass of 0.23 free-electron masses binds it by roughly 0.028 eV.", "At a charge of −1, it has 3 In at 2.80 Å, where Te had 3 In at 2.85 Å, and lies 0.3 Å off the site.", "With the Fermi level less than 0.13 eV below the conduction-band bottom its energy is below zero, so it would form until it had pushed the Fermi level back."]}, "run_times": {"this_property": ["Our DFT code, r²SCAN single point, 2 runs (4 atoms): 5 s (81 k-points) and 7 s (338 k-points) on 4 vCPUs (AMD EPYC).", "Our DFT code, r²SCAN single point with band energies, 2 runs (4 atoms, 196 k-points): 7 s (bands at 9 k-points) and 9 s (bands at 88 k-points) on 4 vCPUs (AMD EPYC).", "Our DFT code, HSE06 single point with band energies (4 atoms, 100 k-points, bands at 2 k-points): 6.8 min on 16 vCPUs (AMD EPYC).", "Our DFT code, r²SCAN single point with band energies (4 atoms, 196 k-points, bands at 4 k-points): 7 s on 4 vCPUs (AMD EPYC).", "Our DFT code, r²SCAN DFPT Γ-point phonons, permittivity and Born charges with their ground state (4 atoms, 338 k-points, further k-points of its own for the field's response): 43 s on 16 vCPUs (AMD EPYC).", "pydefect, finite-size charge corrections, 7 runs: 2 to 3 s each on 4 vCPUs (AMD EPYC), summing to 16 s.", "Its runs, timed or not, include those on the perfect crystal, and any on an element, but not those behind its hull of competing phases."]}}